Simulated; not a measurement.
{"formula": "CsAgRu2O8", "space_group": "R-3", "property": "orbital make-up of the electronic states", "method": {"name": "r²SCAN, with Löwdin's projections of the states", "program": "our DFT code", "known_error": "In our tests on 61 crystals, our DFT code and VASP agreed within 0.05 eV on a centre and 1 point on a share nine times in ten, but another choice of orbitals often changes a share by 10 to 60% of itself, and typically moves a centre by 0.1 eV, or by 0.3 for an early metal's d and 0.7 for a metal's p."}, "notes": ["Our DFT code projects the states on free atoms' orbitals, made orthogonal by Löwdin's method, and our own script averages over energy, so counts and shares are approximate.", "A shell's centre is the mean energy of the middle 80% of its filled states, over all its element's atoms, and its marks are the means around their 10% and 90% points. Its count includes its share of the bonds, so a formally empty shell has one too.", "What a shell has below the lowest energy that is counted, as in the 2s bands of N, O and F, is left out, so its count can be short.", "Energies are from the Fermi level, and states are counted down to −12 eV, or −17 for Cs 5p. A shell may have gaps between its marks, so its centre is a mean and needn't be a level. Weight in a distant band can pull a mark far out, and the centre too.", "Densities of states are of both spins, and are converged to about 5%, except beside narrow peaks and in dips. Those at the Fermi level are averaged over about 0.1 eV, so beside a steep edge they take in its tail.", "The empty d shell of Cs isn't projected on, though those of Ca, Sr and Ba are. So the other atoms' figures take in part of that weight, and can read up to about a fifth higher than they would beside one of those three.", "The rest of the states lies in shells that aren't named, such as most elements' outer s, or in no orbital, as between the atoms. Most metals' empty p shells aren't projected on, so their neighbours' counts and shares take in part of that weight.", "These states are calculated without spin–orbit coupling, which would split Cs 5p.", "The remaining notes are on the crystal's structure and ground state.", "Without a U, r²SCAN can turn an insulating oxide or halide with moments into a metal.", "r²SCAN can give a metal moments that are too large, or that the real one lacks, and can choose the wrong order."], "caution": "The crystal's structure or ground state is in some doubt; see the notes after the results.", "structure": {"cell": {"a": 5.435, "c": 24.863}, "sites": [["Cs", "3a", 0, 0, 0], ["Ag", "3b", 0, 0, 0.5], ["Ru", "6c", 0, 0, 0.2409], ["O", "6c", 0, 0, 0.3104], ["O", "18f", -0.0009, 0.3028, 0.2187]], "relaxed_in": "r²SCAN", "starting_structure": "a calculated one from the Alexandria database"}, "values": {"filled_shells": {"Cs 5p": {"electrons_per_atom": 6.0, "centre_eV": -7.88, "lower_mark_eV": -8.2, "upper_mark_eV": -6.6}, "Ag 4d": {"electrons_per_atom": 9.6, "centre_eV": -3.02, "lower_mark_eV": -5.2, "upper_mark_eV": -1.5}, "Ru 4d": {"electrons_per_atom": 5.3, "centre_eV": -6.75, "lower_mark_eV": -7.6, "upper_mark_eV": -2.8}, "O 2p": {"electrons_per_atom": 4.7, "centre_eV": -4.42, "lower_mark_eV": -7.2, "upper_mark_eV": -2.3}}, "states_at_the_fermi_level_per_eV_per_atom": 0.46, "mean_states_per_eV_per_atom_in_ranges_from_the_fermi_level": {"−1.5 to 0 eV": 0.21, "−0.3 to 0 eV": 0.5, "0 to 0.3 eV": 0.51, "0 to 1.5 eV": 0.33}, "shares_at_the_fermi_level_percent": {"O 2p": 58, "Ru 4d": 36, "Ag 4d": 2, "the rest": 4}, "states_at_the_fermi_level_per_eV_per_atom_of_its_element": {"Ag 4d": 0.14, "Ru 4d": 1.0, "O 2p": 0.4}}, "ground_state": {"method": "r²SCAN", "program": "our DFT code", "energy_above_hull_meV_per_atom": 32, "magnetic_order": "ferromagnetic", "kind_of_order_is_decided_in_this_method": false}, "notes_on_the_results": {"notes": ["Within 1.5 eV of the Fermi level the density of states, per eV and atom and averaged over about 0.1 eV, is highest (0.74) at +0.90 eV. It stays above half of that from +0.58 to +1.03 eV. Within 1.5 eV of the Fermi level it is lowest (0.000) at +1.45 eV.", "The remaining notes are on the crystal's structure and ground state.", "The magnetic order is undecided, since the lowest states are too close to rank with confidence.", "The Ru ions lie on a symmetry axis and, by a rough count from the net moment, may have their d level partly filled. Uniform strains that split it led to no clearly lower state, but no run started from a Jahn–Teller distortion that alternates from ion to ion. So r²SCAN could have missed a gap that needs such a distortion, or an order of the orbitals or charges.", "The ground state leaves out spin–orbit coupling, which is strong on Ru, and can change or remove the moments, and with them the order and any gap."]}, "run_times": {"this_property": ["Our DFT code, r²SCAN single point with density of states (12 atoms, 8×8×8 k-mesh, 14×14×14 k-mesh for the density of states, spin-polarised): 42 s on 16 vCPUs (AMD EPYC)."]}}